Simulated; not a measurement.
{"formula": "Ba3RhO6", "space_group": "C2/m", "property": "lattice thermal conductivity", "of": {"temperature_K": 300}, "method": {"name": "harmonic phonons by finite displacements in r²SCAN", "program": "Our DFT code for the forces and phonopy 4.13 for the interpolation, with our own scripts for the force constants and sums", "known_error": "In our tests of r²SCAN, 11 of 136 crystals with a measured structure had an imaginary mode, and in 7 crystals whose lowest mode was at 20i to 73i cm⁻¹, VASP's lay within 9 cm⁻¹ of it."}, "notes": ["Its magnetic state has less symmetry than its space group, as has any distortion that comes with it, which can split modes, and where it makes two kinds of one named point, the softer is listed.", "Wavevectors q are in the reciprocal axes of the conventional cell.", "The remaining notes are on the crystal's structure and ground state.", "r²SCAN can choose the wrong magnetic order, or give one to a crystal that really has none."], "caution": "Some of these results are doubtful; see the notes after them.", "values": {"conductivity_W_per_m_K": null}, "structure": {"cell": {"a": 10.429, "b": 6.042, "c": 6.323, "beta": 123.17}, "sites": [["Ba", "2a", 0, 0, 0], ["Ba", "4i", 0.2403, 0, 0.725], ["Rh", "2d", 0, 0.5, 0.5], ["O", "4i", 0.2931, 0, 0.2062], ["O", "8j", 0.0545, 0.2745, 0.3455]], "relaxed_in": "r²SCAN", "starting_structure": "a calculated one from the Alexandria database"}, "ground_state": {"method": "r²SCAN", "program": "our DFT code", "energy_above_hull_meV_per_atom": 43, "magnetic_order": "antiferromagnetic"}, "notes_on_the_results": {"notes": ["No conductivity was calculated, since the Boltzmann equation needs every phonon to be real.", "There are imaginary modes at 3 of the 8 wavevectors that were calculated. The lowest calculated mode is 25i cm⁻¹ at q = (1/2, 1/2, 0). It has 70% of its kinetic energy on Ba and 30% on O. O moves furthest. So the crystal would probably distort at 0 K, unless zero-point motion prevents it. Heat can make such a structure stable, which harmonic phonons can't show.", "The remaining notes are on the crystal's structure and ground state.", "Without a U, the gap in r²SCAN of a compound with moments on an open d shell can be several times too narrow.", "The ground state leaves out spin–orbit coupling, which is strong on Rh, and can change or remove the moments, and with them the order and any gap."]}, "run_times": {"this_property": ["Our DFT code, r²SCAN single point, 151 runs (spin-polarised): from 26 s (20 atoms, 192 k-points) to 83 s (40 atoms, 96 k-points) on 16 vCPUs (AMD EPYC), summing to 2.2 h.", "Our DFT code, PBEsol+U single point, 12 runs (20 atoms, spin-polarised): from 10 s (18 k-points, light settings) to 24 s (32 k-points) on 4 vCPUs (AMD EPYC), summing to 3.2 min.", "Our DFT code, PBEsol+U single point, 2 runs (20 atoms, spin-polarised): 20 s (120 k-points) and 22 s (144 k-points) on 16 vCPUs (AMD EPYC).", "Our DFT code, PBEsol+U search for the lowest filling of the orbitals, 2 runs (20 atoms, 8 k-points, spin-polarised, light settings): 12 to 15 s each on 4 vCPUs (AMD EPYC).", "Our DFT code, PBEsol+U relaxation (20 atoms, 60 k-points, spin-polarised, 10 steps): 34 s on 16 vCPUs (AMD EPYC).", "Our DFT code, PBEsol+U single point with band energies, 4 runs (20 atoms, 120 k-points, spin-polarised): from 18 s (bands at 30 k-points) to 47 s (bands at 226 k-points) on 16 vCPUs (AMD EPYC), summing to 1.9 min.", "Our DFT code, PBEsol+U DFPT permittivity and Born charges with their ground state (20 atoms, 120 k-points, further k-points of its own for the field's response, spin-polarised): 3.5 min on 16 vCPUs (AMD EPYC).", "phonopy, phonon spectrum and thermal properties from given force constants (10 atoms): 6 s on 4 vCPUs (AMD EPYC).", "phonopy, phonon density of states from given force constants (10 atoms): 3 s on 4 vCPUs (AMD EPYC).", "Together these used 37 vCPU-hours."]}}